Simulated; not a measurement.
{"formula": "Hf2ON2", "space_group": "C2/m", "property": "Bader charges", "method": {"name": "r²SCAN, with Bader's analysis of the density", "program": "our DFT code", "known_error": "In our tests on over 100 crystals, our DFT code's and VASP's mean charges of an element differed by 0.01 e in the median, and by about 0.3 e at most, in perchlorates, where our DFT code's match a calculation with all the electrons."}, "notes": ["Sites are numbered by element in the order of the structure's list, and are given only where an element's atoms differ by 0.05 e or more.", "A Bader charge is not an oxidation state: in a salt it's usually smaller, and in an alloy it also counts how the atoms share the space.", "Our own script averages the atoms' charges, and gives any maximum of the density on a bond between two like atoms of a non-metal or metalloid to those atoms.", "The values leave out spin–orbit coupling.", "The remaining notes are on the crystal's structure and ground state.", "The gap in r²SCAN is typically 20 to 30% too narrow, by our tests."], "values": {"mean_charges_e": {"Hf": 2.49, "O": -1.42, "N": -1.78}, "charges_of_unlike_sites_e": {"Hf1": 2.53, "Hf2": 2.46, "Hf3": 2.48, "O1": -1.46, "O2": -1.4, "N1": -1.76, "N2": -1.76, "N3": -1.82}, "mean_basin_volumes_Å3": {"Hf": 10.4, "O": 12.3, "N": 13.0}}, "structure": {"cell": {"a": 13.641, "b": 3.25, "c": 8.151, "beta": 100.35}, "sites": [["Hf", "4i", 0.13, 0, 0.4746], ["Hf", "4i", 0.1951, 0, 0.1313], ["Hf", "4i", 0.4689, 0, 0.1918], ["O", "2a", 0, 0, 0], ["O", "4i", 0.2889, 0, 0.3828], ["N", "4i", 0.0366, 0, 0.6568], ["N", "4i", 0.328, 0, 0.0362], ["N", "4i", 0.3741, 0, 0.7147]], "relaxed_in": "r²SCAN", "starting_structure": "a calculated one from the Materials Project"}, "ground_state": {"method": "r²SCAN", "program": "our DFT code", "energy_above_hull_meV_per_atom": 70, "magnetic_order": "none"}, "notes_on_the_results": {"notes": ["The remaining notes are on the crystal's structure and ground state.", "The crystal lies 70 meV per atom above another structure of this formula, one from the Materials Project in space group P1."]}, "run_times": {"this_property": ["Our DFT code, r²SCAN single point with Bader charges (15 atoms, 240 k-points): 12 s on 16 vCPUs (AMD EPYC)."]}}